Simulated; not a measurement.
{"formula": "Ac2IrTe", "space_group": "R-3m", "property": "Mössbauer parameters", "of": {"nucleus": "193Ir"}, "method": {"name": "r²SCAN+rVV10", "program": "dft", "known_error": "These runs use's own PAW data, which differ from the ground state's."}, "notes": ["Spin–orbit coupling is left out, which can move the gradients at and beside Ir and Te. In our tests it moved some heavy elements' by next to nothing, and Bi's in Bi₂Se₃ by over half."], "structure": {"cell": {"a": 4.41, "c": 23.555}, "sites": [["Ac", "6c", 0, 0, 0.2639], ["Ir", "3a", 0, 0, 0], ["Te", "3b", 0, 0, 0.5]], "relaxed_in": "r²SCAN+rVV10", "starting_structure": "a calculated one from the Alexandria database"}, "values": {"sites": {"Ir": {"isomer_shift_mm_per_s": 3.31, "quadrupole_splitting_mm_per_s": -1.45, "Vzz_1e21_V_per_m2": -9.37, "asymmetry": 0, "Vzz_axis": "along c"}}}, "ground_state": {"method": "r²SCAN+rVV10", "program": "dft", "energy_above_hull_meV_per_atom": 0, "magnetic_order": "none"}, "notes_on_the_results": {"notes": ["The parameters are for atoms at rest. Velocities are for the γ ray of 73 keV. The splitting has the sign of eQVzz, for the ground level's tabulated quadrupole moment Q of +751 mb (Stone, IAEA, INDC(NDS)-0833, 2021).", "By Löwdin's projections in the DFT code, Ir's d orbitals hold 8.21 electrons, and dxy + dx²−y² − (dxz + dyz)/2 − dz² is −0.03, with z along the axis of Vzz. These counts move charge from anions to cations, so they compare only between sites with like neighbours, and to about 0.03 electron. A positive imbalance makes Vzz more positive, but uneven p orbitals, which aren't counted, often outweigh it.", "The isomer shift is against Ir metal, from the density at the nucleus by a straight line that is fitted to the measured shifts of 7 sites. So few sites make the known error itself unsure, and five of them are complex ions, which we calculated in salts of our own choice."]}, "run_times": {"this_property": ["r²SCAN+rVV10 single point with electric field gradients (4 atoms, 8,788 k-points): 76 s on 4 vCPUs (Intel Xeon).", "r²SCAN+rVV10 single point with electric field gradients on a coarser k-mesh as a check (4 atoms, 3,200 k-points): 60 s on 4 vCPUs (Intel Xeon).", "r²SCAN+rVV10 single point (4 atoms, 1,728 k-points): 20 s on 4 vCPUs (AMD EPYC).", "Together these used 10 vCPU-minutes."]}}